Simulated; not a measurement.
{"material": "amorphous Ta₅₇Ga₃₁Hf₁₂ oxide", "family": "optical oxide films and glasses", "design": {"base": "Ta", "second": "Hf", "second_percent": 12, "third": "Ga", "third_percent": 31, "fourth": null, "fourth_percent": 0}, "nominal_atomic_percent": {"Ga": 9.9, "Hf": 3.83, "O": 68.05, "Ta": 18.21}, "method": "One cell of this glass, which learned potentials quenched from the melt and DFT then relaxed. One cell's values scatter about the glass's. Springs kept the hot anions from pairing. So fast a quench leaves more disorder than a real glass has, and the composition may really crystallise or unmix. VASP then calculated the cells in r²SCAN+rVV10 at one k-point, without spin. A cell counts as relaxed if no force is over 0.15 eV/Å. A learned potential proposes how the ions follow a strain or a field, and directions in which it slides are pinned. That can leave one cell's modulus a fifth too high. The moduli are Voigt's averages, an upper bound. Neighbours are counted within 1.32 times the cation's usual distance to its three nearest anions, and their means are over the cations. The mean bond length averages each kind of bond's median. The formation energy is from the elements' crystals and molecules, whose runs had their own cutoff and k-meshes, with no correction. The electrons' responses are plain r²SCAN's. The spectrum is of independent electrons on a finer mesh, with the empty bands raised by HSE06's shift. Tauc's line is fitted where α is 30,000 to 200,000 per cm, and no gap is given where it ends well below the cells' lowest transitions. The index is at 633 nm, from ε∞ in a finite field, with that spectrum's dispersion.", "check_against_measurements": {"summary": "Against measurements on dense films and bulk glasses of oxides and oxynitrides, this method's mean error, and its root-mean-square error in a change, were: density 1% low and 5% (45 cases); Young's modulus 18% low and 21% (29 cases); index 1% high and 3% (34 cases); dielectric constant κ 3% low and 37% (76 cases); Tauc gap 13% low and 23% (31 cases, and 1 with no value). Over amorphous materials of all sorts, they were 1% high and 2% for 50 bond lengths, and 1% high and 13% for 53 coordination numbers. No formation energy or thermal conductivity was compared.", "properties": {"density": {"bar": "met", "least_change_taken_as_resolved": "12%"}, "Young's modulus": {"bar": "missed, with an error in a change of 21% (23% among films), against a bar of 11% and 64% for predicting no change", "least_change_taken_as_resolved": "26%"}, "refractive index": {"bar": "missed, with an error in a change of 4.1% among films, against a bar of 3.5% and 19% for predicting no change", "least_change_taken_as_resolved": "7%"}, "dielectric constant κ": {"bar": "missed, with an error in a change of 37% (45% among films), against a bar of 15% and 90% for predicting no change", "least_change_taken_as_resolved": "57%"}, "Tauc gap": {"bar": "missed, with an error in a change of 23%, against a bar of 9% and 39% for predicting no change", "least_change_taken_as_resolved": "26%"}, "mean bond length": {"bar": "missed, with an error in a change of 2.7% among films, against a bar of 2% and 22% for predicting no change", "least_change_taken_as_resolved": "4%"}, "mean coordination number": {"bar": "missed, with an error in a change of 13% (15% among films), against a bar of 10% and 69% for predicting no change", "least_change_taken_as_resolved": "17%"}}}, "atoms_in_the_cell": {"Ga": 10, "Hf": 4, "O": 68, "Ta": 18}, "density_g_per_cm3": 7.115, "youngs_modulus_gpa": 97.63, "mean_coordination": 5.312, "mean_bond_length_angstrom": 1.959, "formation_energy_ev_per_atom": -2.846, "static_dielectric_constant": 14.541, "refractive_index": 2.015, "tauc_gap_ev": 4.973, "bulk_modulus_gpa": 75.38, "shear_modulus_gpa": 38.014, "electronic_dielectric_constant": 3.921, "hse06_gap_between_levels_at_gamma_ev": 5.165, "failures": [], "structure_from_the_learned_potential": {"cubic_cell_side_angstrom": 11.075, "positions_angstrom": {"Ga": [[8.682, 2.181, 2.251], [2.584, 8.983, 4.875], [6.11, 9.658, 8.367], [7.575, 8.004, 6.526], [6.528, 5.805, 0.172], [4.826, 7.13, 8.566], [1.306, 1.309, 10.06], [8.632, 3.582, 10.572], [3.113, 9.867, 9.998], [1.17, 8.088, 0.866]], "Hf": [[8.543, 3.801, 5.687], [2.532, 5.981, 3.498], [5.112, 5.826, 4.999], [9.528, 5.913, 1.461]], "O": [[0.688, 2.337, 0.476], [9.222, 6.639, 3.453], [9.901, 2.662, 6.544], [6.791, 1.987, 2.247], [0.823, 9.824, 1.693], [3.379, 10.253, 5.99], [3.365, 2.956, 0.746], [9.286, 8.162, 5.89], [8.399, 2.808, 3.956], [2.381, 1.222, 3.236], [1.978, 4.654, 10.399], [7.65, 4.908, 7.136], [8.758, 9.213, 2.932], [9.052, 3.67, 1.301], [3.209, 9.473, 3.174], [6.783, 7.231, 4.976], [5.938, 4.172, 0.776], [2.96, 0.204, 8.611], [4.615, 1.713, 5.162], [3.257, 7.269, 5.009], [0.645, 7.0, 6.671], [0.758, 6.71, 3.806], [7.425, 6.611, 1.811], [0.596, 0.614, 6.705], [7.185, 3.484, 9.374], [3.013, 6.824, 8.339], [5.067, 5.81, 7.013], [8.287, 1.594, 10.367], [10.824, 0.478, 9.658], [3.484, 4.593, 4.895], [6.363, 4.288, 4.725], [5.252, 2.807, 8.038], [5.978, 8.682, 2.688], [4.645, 2.94, 3.111], [2.249, 4.058, 2.834], [5.457, 1.581, 10.593], [0.9, 4.445, 7.218], [0.262, 5.116, 1.36], [9.919, 5.23, 5.509], [9.428, 10.975, 5.464], [7.118, 2.267, 6.056], [4.583, 6.359, 3.034], [0.701, 9.166, 5.087], [1.298, 2.544, 8.688], [1.089, 2.972, 4.839], [6.834, 0.46, 4.409], [4.49, 8.975, 9.013], [6.986, 9.777, 6.561], [6.595, 7.828, 8.066], [3.714, 9.385, 0.71], [5.637, 5.671, 9.49], [7.02, 10.635, 9.601], [4.528, 0.631, 1.799], [10.083, 3.794, 9.501], [1.714, 8.517, 10.194], [9.205, 9.886, 11.064], [2.523, 7.134, 1.733], [8.169, 1.01, 7.923], [5.279, 7.194, 0.383], [10.441, 7.734, 1.121], [0.186, 6.359, 9.255], [2.714, 2.167, 6.398], [9.519, 9.856, 7.999], [2.372, 0.222, 0.019], [1.082, 9.325, 7.775], [8.354, 5.557, 10.848], [9.653, 0.633, 2.08], [5.548, 0.388, 7.696]], "Ta": [[3.76, 0.652, 6.992], [6.257, 2.308, 4.162], [9.972, 9.944, 1.661], [3.0, 2.711, 4.372], [10.584, 6.885, 5.179], [0.692, 2.598, 6.641], [2.903, 10.963, 1.951], [10.855, 10.058, 6.54], [0.627, 4.459, 9.073], [4.443, 7.974, 1.792], [6.096, 4.489, 8.056], [9.095, 11.026, 9.475], [6.566, 1.582, 9.119], [7.761, 0.373, 6.059], [1.348, 7.56, 8.398], [1.619, 3.807, 0.993], [5.133, 2.553, 1.169], [7.585, 7.766, 3.246]]}}, "structure_relaxed_by_dft": {"cubic_cell_side_angstrom": 11.034, "positions_angstrom": {"Ga": [[8.672, 2.18, 2.238], [2.597, 8.966, 4.877], [6.08, 9.585, 8.323], [7.556, 7.882, 6.55], [6.502, 5.788, 0.166], [4.779, 7.068, 8.587], [1.295, 1.33, 10.024], [8.595, 3.573, 10.508], [3.092, 9.866, 9.949], [1.156, 8.039, 0.879]], "Hf": [[8.492, 3.814, 5.679], [2.525, 5.97, 3.466], [5.077, 5.838, 4.991], [9.477, 5.879, 1.442]], "O": [[0.651, 2.369, 0.469], [9.184, 6.565, 3.434], [9.825, 2.666, 6.564], [6.784, 1.974, 2.231], [0.849, 9.784, 1.716], [3.388, 10.277, 5.963], [3.353, 2.934, 0.724], [9.236, 8.114, 5.836], [8.364, 2.815, 3.946], [2.37, 1.216, 3.232], [2.018, 4.645, 10.324], [7.589, 4.96, 7.095], [8.76, 9.183, 2.978], [9.041, 3.686, 1.296], [3.229, 9.406, 3.15], [6.748, 7.183, 4.966], [5.947, 4.134, 0.765], [3.006, 0.266, 8.597], [4.596, 1.736, 5.15], [3.268, 7.24, 5.01], [0.626, 7.006, 6.664], [0.766, 6.733, 3.76], [7.412, 6.603, 1.782], [0.59, 0.623, 6.676], [7.161, 3.44, 9.266], [2.961, 6.732, 8.389], [5.0, 5.791, 7.0], [8.257, 1.583, 10.336], [10.791, 0.433, 9.677], [3.461, 4.592, 4.861], [6.329, 4.276, 4.736], [5.17, 2.74, 7.979], [5.984, 8.655, 2.672], [4.63, 2.938, 3.093], [2.232, 4.048, 2.816], [5.432, 1.55, 10.538], [0.91, 4.46, 7.17], [0.291, 5.162, 1.304], [9.921, 5.187, 5.483], [9.383, 10.918, 5.467], [7.091, 2.261, 6.063], [4.569, 6.354, 3.015], [0.706, 9.142, 5.059], [1.274, 2.539, 8.639], [1.043, 2.959, 4.8], [6.799, 0.455, 4.399], [4.432, 8.932, 8.938], [6.975, 9.668, 6.538], [6.573, 7.746, 8.102], [3.718, 9.368, 0.687], [5.581, 5.574, 9.464], [6.977, 10.572, 9.575], [4.526, 0.627, 1.814], [10.044, 3.787, 9.432], [1.677, 8.525, 10.17], [9.106, 9.814, 0.02], [2.538, 7.086, 1.689], [8.172, 0.968, 7.91], [5.258, 7.183, 0.336], [10.376, 7.733, 1.139], [0.148, 6.36, 9.249], [2.693, 2.214, 6.362], [9.521, 9.753, 8.004], [2.358, 0.249, 0.042], [1.153, 9.325, 7.742], [8.318, 5.535, 10.77], [9.642, 0.637, 2.061], [5.592, 0.362, 7.611]], "Ta": [[3.784, 0.729, 6.958], [6.24, 2.312, 4.144], [9.948, 9.893, 1.666], [2.972, 2.723, 4.357], [10.556, 6.86, 5.149], [0.661, 2.602, 6.61], [2.886, 10.92, 1.953], [10.825, 10.014, 6.529], [0.63, 4.476, 9.024], [4.444, 7.963, 1.773], [6.033, 4.435, 7.992], [9.057, 10.948, 9.471], [6.539, 1.541, 9.063], [7.707, 0.342, 6.058], [1.336, 7.558, 8.403], [1.627, 3.821, 0.964], [5.121, 2.516, 1.16], [7.576, 7.738, 3.252]]}}, "run_times": ["melt and quench on the learned potential PET-MAD-S 1.6, 2 runs (100 atoms): 7,880 to 9,189 s each on 4 vCPUs (AMD EPYC).", "r²SCAN+rVV10 relaxation in VASP, 6 runs (97 to 101 atoms): 719 to 5,386 s each on 16 vCPUs (AMD EPYC, Intel Xeon).", "r²SCAN response to a field in VASP, 4 runs (97 to 100 atoms): 1,917 to 2,925 s each on 16 vCPUs (AMD EPYC, Intel Xeon).", "r²SCAN+rVV10 force constants in VASP, 4 runs (97 to 100 atoms): 1,024 to 1,489 s each on 16 vCPUs (AMD EPYC, Intel Xeon).", "r²SCAN+rVV10 elastic constants in VASP, 6 runs (97 to 101 atoms): 1,831 to 3,089 s each on 16 vCPUs (AMD EPYC, Intel Xeon).", "HSE06 levels in VASP, 4 runs (97 to 100 atoms): 267 to 425 s each on 16 vCPUs (AMD EPYC, Intel Xeon).", "r²SCAN optical spectrum in VASP, 4 runs (97 to 100 atoms): 642 to 1,072 s each on 16 vCPUs (AMD EPYC, Intel Xeon).", "melt and quench on the learned potential PET-MAD-S 1.6 (with VASP's single points, to correct its pressure), 4 runs (97 to 101 atoms): 6,097 to 8,387 s each on 4 vCPUs (AMD EPYC, Intel Xeon).", "r²SCAN response to a field in VASP (again, by damped steps, as the Born charges had missed their sum rule) (97 atoms): 3,124 s on 16 vCPUs (AMD EPYC)."]}